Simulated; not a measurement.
{"formula": "Sc4Mg3Pt", "space_group": "P4/mmm", "property": "electric field gradients and quadrupole couplings", "method": {"name": "r²SCAN", "program": "dft", "known_error": "These runs use the DFT code's usual PAW data, as the ground state did."}, "notes": ["The gradients are for atoms at rest. Vzz is the tensor's principal value of largest size. A coupling is the size of eQVzz/h, for the isotope's tabulated quadrupole moment Q (Stone, IAEA, INDC(NDS)-0833, 2021). A site's number counts its element's sites in the structure's order.", "Spin–orbit coupling is left out, which can move the gradients at and beside Pt. In our tests it moved some heavy elements' by next to nothing, and Bi's in Bi₂Se₃ by over half.", "We haven't compared a gradient at Pt with measurement, so the known error doesn't cover it.", "The gradients are those of the magnetic state, whose order, uneven filling of the orbitals or slight distortion can give a site a gradient or an asymmetry that the structure's symmetry forbids. Where it makes a site's atoms differ, the largest is given. An NQR line leaves out the hyperfine field of that order, which would split it."], "caution": "Some of these results are doubtful; see the notes after them.", "values": {"sites": {"Sc1": {"Vzz_1e21_V_per_m2": 0.72, "asymmetry": 0.0, "isotope": "45Sc", "quadrupole_coupling_size_MHz": 3.82, "highest_NQR_line_MHz": 0.818}, "Sc2": {"Vzz_1e21_V_per_m2": 1.16, "asymmetry": 0.0, "isotope": "45Sc", "quadrupole_coupling_size_MHz": 6.19, "highest_NQR_line_MHz": 1.33}, "Mg1": {"Vzz_1e21_V_per_m2": 0.02}, "Mg2": {"Vzz_1e21_V_per_m2": 0.41, "asymmetry": 0.0, "isotope": "25Mg", "quadrupole_coupling_size_MHz": 1.98, "highest_NQR_line_MHz": 0.593}, "Pt": {"Vzz_1e21_V_per_m2": -15.1, "asymmetry": 0.0, "Vzz_axis": "along c"}}}, "structure": {"cell": {"a": 3.446, "c": 14.575}, "sites": [["Sc", "2g", 0, 0, 0.1337], ["Sc", "2g", 0, 0, 0.397], ["Mg", "1c", 0.5, 0.5, 0], ["Mg", "2h", 0.5, 0.5, 0.263], ["Pt", "1d", 0.5, 0.5, 0.5]], "relaxed_in": "r²SCAN", "starting_structure": "a calculated one from the Alexandria database"}, "ground_state": {"method": "r²SCAN", "program": "dft", "energy_above_hull_meV_per_atom": 45, "magnetic_order": "antiferromagnetic", "kind_of_order_is_decided_in_this_method": false}, "notes_on_the_results": {"notes": ["By Löwdin's projections in the DFT code, Pt's d orbitals hold 9.05 electrons, and dxy + dx²−y² − (dxz + dyz)/2 − dz² is +0.01, with z along the axis of Vzz. These counts move charge from anions to cations, so they compare only between sites with like neighbours, and to about 0.03 electron. A positive imbalance makes Vzz more positive, but uneven p orbitals, which aren't counted, often outweigh it.", "The gradient at Pt is what is left of large parts that cancel.", "At Sc1, Sc2, Mg1 and Mg2, a coarser mesh of k-points may change the gradient by up to a quarter, or by 0.04 × 10²¹ V/m² where it is small.", "At Mg1 the asymmetry comes out as 0.00, and 25Mg's coupling and highest NQR line as 0.101 and 0.03 MHz. Only Vzz is given as a value, and it shows only that the gradient is near zero, since in a metal so small a one may be mostly the k-mesh's noise.", "The remaining notes are on the crystal's structure and ground state.", "The magnetic order is undecided, since the lowest states are too close to rank with confidence. DFT often gives a metal weak moments that the real one lacks, so this one's may not be real."]}, "run_times": {"this_property": ["r²SCAN single point with electric field gradients (8 atoms, 2,312 k-points, spin-polarised): 7.6 min on 4 vCPUs (Intel Xeon).", "r²SCAN single point with electric field gradients on a coarser k-mesh as a check (8 atoms, 1,014 k-points, spin-polarised): 1.9 min on 4 vCPUs (Intel Xeon).", "r²SCAN single point (8 atoms, 512 k-points, spin-polarised): 2.2 min on 4 vCPUs (AMD EPYC).", "Together these used 47 vCPU-minutes."]}}